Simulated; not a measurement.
{"formula": "VWSn", "space_group": "I4/mmm", "property": "magnetic moments under pressure", "method": {"name": "r²SCAN, from cells of slightly less and more volume with the shape and atoms relaxed, at 0 K", "program": "dft", "known_error": "In our tests of r²SCAN on three strongly magnetic metals, the net moment's fall with pressure was within 12% of the measured one in two of them, but three times too small in YFe₂, and in 29 crystals whose d ln m/d ln V was 1 or more, another meta-GGA found no magnetic order in half, and typically differed by a factor of two in the rest."}, "notes": ["The values leave out spin–orbit coupling.", "The remaining notes are on the crystal's structure and ground state.", "r²SCAN puts grey tin, the reference for Sn, about 0.1 eV per atom too far below white tin, the metal (against the real difference in Mehl et al., arXiv:2010.07168). So a metal's formation energy can be about 0.1 eV too high for each Sn atom, as our fit to measured intermetallics also finds, with a wide scatter. That changes its energy above the hull only where elemental Sn is a competing phase.", "r²SCAN can give a metal moments that are too large, or that the real one lacks, and can choose the wrong order."], "values": {"log_moment_slope_with_log_volume": 2.58, "hydrostatic_bulk_modulus_GPa": 151}, "structure": {"cell": {"a": 3.181, "c": 21.312}, "sites": [["V", "4e", 0, 0, 0.1471], ["W", "4e", 0, 0, 0.2874], ["Sn", "4e", 0, 0, 0.4324]], "relaxed_in": "r²SCAN", "starting_structure": "a calculated one from the Alexandria database"}, "ground_state": {"method": "r²SCAN", "program": "dft", "energy_above_hull_meV_per_atom": 87, "magnetic_order": "ferromagnetic"}, "notes_on_the_results": {"notes": ["With 2% less and more volume (steps of 0.02 in ln V), and the shape and atoms relaxed, in the same magnetic order, the pressure changes by +3.19 and −2.87 GPa, which is a bulk modulus of 151 GPa. Each 1% of volume changes a by 0.30% and c by 0.40%.", "The integral of the spin density's size, which is 0.38 μB per atom, changes by −5.14% when squeezed and by +5.19% when stretched, so d ln m/d ln V is 2.58. The net moment changes by −0.025 and +0.023 μB per formula unit."]}, "run_times": {"this_property": ["r²SCAN relaxation in a fixed cell, 7 runs (6 atoms, 1,024 k-points, spin-polarised): from 13 s (3 steps) to 23 s (4 steps) on 16 vCPUs, summing to 2.2 min."]}}